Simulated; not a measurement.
{"formula": "C18H32CdN6O8", "space_group": "C2", "property": "relaxed structure and formation energy", "method": {"name": "r²SCAN+rVV10", "program": "dft", "known_error": "On molecular and organic crystals with hydrogen in our tests, none with a Hubbard U, it put 14 formation energies 0.1 eV per atom below their measured enthalpies, and made volumes 5% too small, on average. Its competing phases and elements may have used one too. Put on one zero, their energies agreed within 0.13 meV per atom in nine of ten, but about one magnetic run in fifty ended in another state."}, "notes": ["The hull is built from a list of measured and predicted phases of these elements, in the same method. Most of those were relaxed by a learned potential and then loosely by DFT, which in a few left the potential's cell as it was.", "The formation energy leaves out zero-point energy, which matters with so much hydrogen, and in our tests those of compounds rich in N–H bonds lay 0.06 to 0.19 eV per atom below their measured enthalpies.", "An organic compound can lie far above the hull and still keep, since its bonds change only over high barriers.", "The groups are judged by their atoms' distances, and leave out bonds to metals.", "A label such as N1 counts that element's sites, in the structure's order.", "The formation energy is relative to N₂ molecules, H₂ molecules, hcp Cd, graphite and O₂ molecules.", "Our list of phases has no other structure of this formula, so none was compared.", "The gap in r²SCAN+rVV10 is typically 20 to 30% too narrow, by our tests."], "structure": {"cell": {"a": 25.665, "b": 5.437, "c": 8.975, "beta": 107.25}, "sites": [["N", "4c", 0.045, 0, 0.9346], ["N", "4c", 0.1371, 0.5569, 0.5467], ["N", "4c", 0.154, 0.3014, 0.8255], ["H", "4c", 0.012, 0.1436, 0.6432], ["H", "4c", 0.0151, 0.8777, 0.8812], ["H", "4c", 0.0304, 0.8294, 0.6422], ["H", "4c", 0.0703, 0.0578, 0.5866], ["H", "4c", 0.0651, 0.9175, 0.0374], ["H", "4c", 0.0997, 0.854, 0.4088], ["H", "4c", 0.1123, 0.8956, 0.8612], ["H", "4c", 0.1278, 0.3761, 0.5488], ["H", "4c", 0.1485, 0.8117, 0.2111], ["H", "4c", 0.1674, 0.145, 0.7849], ["H", "4c", 0.1758, 0.6468, 0.9156], ["H", "4c", 0.1829, 0.5463, 0.307], ["H", "4c", 0.1952, 0.8384, 0.4007], ["H", "4c", 0.2334, 0.1347, 0.1544], ["H", "4c", 0.239, 0.9252, 0.0092], ["H", "4c", 0.2519, 0.3212, 0.7971], ["Cd", "2a", 0, 0.3339, 0], ["C", "4c", 0.0464, 0.0164, 0.6657], ["C", "4c", 0.0748, 0.5134, 0.2862], ["C", "4c", 0.0804, 0.0358, 0.8362], ["C", "4c", 0.1071, 0.2887, 0.8637], ["C", "4c", 0.1179, 0.6769, 0.3955], ["C", "4c", 0.1643, 0.7208, 0.3239], ["C", "4c", 0.1661, 0.6733, 0.6749], ["C", "4c", 0.1838, 0.5267, 0.8273], ["C", "4c", 0.2448, 0.4735, 0.8679], ["O", "4c", 0.0428, 0.6245, 0.1697], ["O", "4c", 0.0747, 0.2885, 0.3106], ["O", "4c", 0.0864, 0.4652, 0.9113], ["O", "4c", 0.1802, 0.8916, 0.6753]], "relaxed_in": "r²SCAN+rVV10", "before_relaxation": {"source": "a measured one from the Crystallography Open Database", "space_group": "C2", "cell": {"a": 26.188, "b": 5.492, "c": 9.035, "beta": 107.32}, "sites": [["N", "4c", 0.0466, 0, 0.9408], ["N", "4c", 0.1346, 0.5417, 0.5411], ["N", "4c", 0.1524, 0.2876, 0.8191], ["H", "4c", 0.0164, 0.1315, 0.6502], ["H", "4c", 0.022, 0.8808, 0.8975], ["H", "4c", 0.029, 0.846, 0.6533], ["H", "4c", 0.0666, 0.0352, 0.6003], ["H", "4c", 0.0681, 0.939, 0.0332], ["H", "4c", 0.0993, 0.8193, 0.4027], ["H", "4c", 0.1084, 0.9014, 0.8608], ["H", "4c", 0.1268, 0.3871, 0.5482], ["H", "4c", 0.1471, 0.7831, 0.219], ["H", "4c", 0.162, 0.1443, 0.773], ["H", "4c", 0.1775, 0.6161, 0.9048], ["H", "4c", 0.1777, 0.5482, 0.3072], ["H", "4c", 0.1883, 0.8095, 0.3892], ["H", "4c", 0.2395, 0.1032, 0.1599], ["H", "4c", 0.2442, 0.8907, 0.0434], ["H", "4c", 0.2459, 0.332, 0.7768], ["Cd", "2a", 0, 0.3221, 0], ["C", "4c", 0.0449, 0.009, 0.6705], ["C", "4c", 0.0734, 0.4982, 0.2801], ["C", "4c", 0.0803, 0.0313, 0.8386], ["C", "4c", 0.1067, 0.2785, 0.8606], ["C", "4c", 0.1159, 0.6595, 0.3905], ["C", "4c", 0.1613, 0.7041, 0.3202], ["C", "4c", 0.163, 0.6566, 0.6688], ["C", "4c", 0.1816, 0.511, 0.8186], ["C", "4c", 0.2413, 0.4541, 0.851], ["O", "4c", 0.0414, 0.6082, 0.1668], ["O", "4c", 0.0741, 0.276, 0.3042], ["O", "4c", 0.0877, 0.455, 0.9081], ["O", "4c", 0.176, 0.8744, 0.6685]]}}, "values": {"formation_energy_eV_per_atom": -0.417, "energy_above_hull_meV_per_atom": 110, "cohesive_energy_eV_per_atom": 4.52, "band_gap_eV": 5.09, "gap_is_direct": true, "least_direct_gap_eV": 5.09, "density_g_per_cm3": 1.59, "volume_Å3_per_atom": 9.2, "magnetic_order": "none", "covalent_groups_of_non_metals_per_formula_unit": {"C9H16N3O4": 2}, "dimensions_of_bonding": 1, "is_polar": true, "nearest_neighbours_Å": {"N–H": 1.01, "H–C": 1.09, "C–O": 1.23, "Cd–O": 2.24}, "neighbours": {"N1": "2 H at 1.02 Å (104° apart), 1 C at 1.46 Å and 1 Cd at 2.32 Å (C–N–Cd 120°)", "N2 and N3": "1 H at 1.01 to 1.02 Å and 2 C at 1.33 to 1.45 Å (C–N–C 123 to 124°)", "H1, H3, H4, H6, H7, H9, H11, H12, H13, H14, H15 and H16": "1 C at 1.09 Å", "H2 and H10": "1 N at 1.02 Å, facing 1 O at 1.78 to 1.98 Å (N–H···O 166 to 168°)", "H5": "1 N at 1.02 Å, facing 1 O at 2.16 Å (N–H···O 133°)", "H8": "1 N at 1.01 Å, facing 1 O at 3.02 Å (N–H···O 140°, beyond van der Waals contact), with 1 O to the side at 2.22 Å (N–H···O 106°)", "Cd": "6 O (2 at 2.24, 2 at 2.67 and 2 at 2.89 Å) and 2 N at 2.32 Å", "C1, C6 and C9": "3 H at 1.09 Å and 1 C at 1.52 to 1.53 Å", "C2": "2 O at 1.24 and 1.27 Å (125° apart) and 1 C at 1.53 Å", "C3, C5 and C8": "1 H at 1.09 Å, 1 N at 1.44 to 1.46 Å and 2 C at 1.52 to 1.53 Å", "C4 and C7": "1 O at 1.23 to 1.24 Å, 1 N at 1.33 to 1.35 Å (O–C–N 123 to 124°) and 1 C at 1.52 to 1.53 Å", "O1": "1 C at 1.27 Å and 1 Cd at 2.24 Å (C–O–Cd 107°)", "O2 and O3": "1 C at 1.23 to 1.24 Å and 1 Cd at 2.67 to 2.89 Å (C–O–Cd 77 to 112°)", "O4": "1 C at 1.24 Å"}, "shortest_distances_of_other_pairs_Å": {"Cd–C": 2.88}, "lowest_mixture_of_other_formulas": [{"formula": "NH3·H2O", "space_group": "Pbca", "share_of_atoms": 0.646, "formation_energy_eV_per_atom": -0.675}, {"formula": "C", "share_of_atoms": 0.277}, {"formula": "Cd(OH)2", "space_group": "Cm", "share_of_atoms": 0.077, "formation_energy_eV_per_atom": -1.19, "structure_is_from": "the Materials Project"}], "energy_above_that_mixture_meV_per_atom": 110}, "measured": ["Measured at 123 K: a = 26.188 Å, b = 5.492 Å, c = 9.035 Å and β = 107.32° (Lee et al., Crystal Growth & Design, 2008; COD 4503171). The relaxed volume is 3.6% smaller. In the measured cell, the relaxed fractional coordinates put every atom but H within 0.16 Å of its measured place, and every H within 0.33 Å. A measured place of H is often rough, above all where it was found with X-rays, which hardly see H and put it too near the atom that it is bonded to."], "notes_on_the_results": {"notes": ["DFT reaches this structure both by itself and after a learned potential has taken the relaxation's first steps. No distortion of lower symmetry was looked for, except any that an order of spins or orbitals brings, so the crystal may be unstable against one.", "The strongest bonds, judged by their lengths, form chains, and the shortest contact between those is H–O at 1.78 Å. Between atoms other than H it is N–O at 2.79 Å.", "No moments survive from a start with parallel spins.", "The band gap is direct, at the zone-boundary point k = (1, 0, −0.5). The conduction bands are as low at a point near k = (0.88, 0.37, −0.51), to within 0.01 eV. Here k is in the reciprocal axes of the conventional cell."]}, "run_times": {"relaxation_and_ground_state": ["The learned potential PET-MAD, first guess at the structure, which DFT may not use (65 atoms): 24 s on 4 vCPUs (Intel Xeon).", "r²SCAN+rVV10 single point, 2 runs (65 atoms, 15 k-points, spin-polarised): 19 to 23 s each on 16 vCPUs (AMD EPYC).", "r²SCAN+rVV10 relaxation, 3 runs (65 atoms): from 27 s (15 k-points, 11 steps) to 46 s (15 k-points, 13 steps) on 16 vCPUs (AMD EPYC), summing to 1.8 min.", "r²SCAN+rVV10 single point with band energies, 3 runs (65 atoms, 15 k-points): from 24 s (bands at 25 k-points) to 35 s (bands at 40 k-points) on 16 vCPUs (AMD EPYC), summing to 91 s.", "Together these used 66 vCPU-minutes."]}}